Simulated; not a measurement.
{"reaction": "[Cu(HO₂)(H₂O)₅]²⁺ + e⁻ ⇌ [Cu(HO₂)(H₂O)₄]⁺ + H₂O", "what": "Reduction of Cu(III) with 1 × peroxide, at a net charge of +2, to Cu(II), with no proton", "ligand": {"name": "peroxide", "as_a_neutral_molecule": "H₂O₂", "SMILES_without_its_movable_protons,_and_with_its_donors_numbered": "[O-:1][O-:2]"}, "about": "An equilibrium in water at 25 °C and infinite dilution, of the sort that decides what wet etches, cleans and polishes dissolve and keep in solution. A complex here has one central atom, and is given in its lowest form found, with whatever number of bound waters that has. Ions and ligands are crossed to fill series, so many of these species would really precipitate, polymerise or react further, or form too slowly to be seen, and none of that is considered.", "series": ["Reduction of M(III) with 1 × peroxide, at a net charge of +2, to M(II), with no proton", "Reduction of Cu(III) with 1 × L, at a net charge of +2, to Cu(II), with no proton", "Reduction of Cu(III) with n × peroxide, at a net charge of +3 − n, to Cu(II), with no proton", "Reduction of Cu(III) with 1 × peroxide, at a net charge of q, to Cu(II), with no proton"], "method": {"solvent": "There are two models of the water, both inside a continuum. The fuller one gives each solute 12 explicit outer waters, beyond any that are bound to its centre. The other has no outer waters. The continuum has no hydrogen bonds, and hydrates small or highly charged ions too weakly, so without outer waters a reaction that neutralises charge is often too favourable by many powers of ten.", "structures": "The learned potential OrbMol-v2, with a cheap continuum and corrections from DFT, searched the number of bound waters, the donors, the protons' places, the shape and the conformation. The lowest forms were then relaxed in B3LYP-D4 by PySCF, in C-PCM water with SMD's radii, with def2-SVP on H to F, def2-TZVP on heavier atoms (less the main groups' f functions), and diffuse functions on N, chalcogens and halogens. They were ranked by their free energy in ωB97M-V, the main method, less 8 kJ/mol for each bound water, which is our estimate of its gain from outer waters. The lowest was given outer waters, as were any close second and any likely form with one or two more bound waters, which may last only among outer ones. The lowest of those was then taken, by that method and the potential's vibrations, or by DFT's own where those were in doubt. It's used in every method. The model with no outer waters uses the form from which that cluster was begun, which needn't be its own lowest. Except under its clusters, a species is described below as it is with no outer waters.", "outer_waters": "The learned potential searched about 250 arrangements of the outer waters on that form, and B3LYP-D4 relaxed the whole of the likeliest cluster in which the solute keeps its protons and ligands. Its vibrations are from one-sided differences of DFT's forces, less the potential's estimate of their anharmonic error. A solute X has the chemical potential of X(H₂O)₁₂, less that of (H₂O)₁₂ at a twelfth of the liquid's concentration. One minimum so stands for the liquid's many arrangements. Bound waters may come off as it relaxes, which leaves more than 12 outer ones, and those further ones are subtracted at water's own chemical potential. The solute's conformation isn't searched again among the waters, so it may keep an inner hydrogen bond that they would really open. A free ligand, or an ion with only water's ligands, usually has the mean of two or three independent searches. Any CCSD(T) value with outer waters is ωB97M-V's, plus what CCSD(T) changes in the reaction without them, in which each proton is for this counted as H₃O⁺ less H₂O. There is none if a species has another form among the waters.", "free_energies": "All methods share the terms for nuclear motion: a rigid rotor with B3LYP-D4's unscaled harmonic vibrations, from differences of its forces, with Grimme's free-rotor entropy for modes under about 100 cm⁻¹. Small imaginary wavenumbers, which waters' nearly free turns often give, count as real. The terms include the spin's multiplicity and the symmetry number, which for a complex and its clusters is that of its donors on the nearest ideal polyhedron, halved if it's chiral and its ligand isn't. A linear complex has the whole molecule's, if that is larger. Other forms, conformers and orbital degeneracy aren't counted. Solutes are at 1 mol/L, and water is the pure liquid.", "energies": "Final energies are single points by PySCF, in the def2-TZVPD basis with density fitting, in SMD's continuum of water at 25 °C, with SMD18's radii for Br and I and at least 2 Å for each metal. Elements past Kr have def2's scalar-relativistic core potentials, and there is no other relativity, no spin–orbit coupling and no counterpoise correction. The second continuum is C-PCM, with 1.2 times the van der Waals radii (1.32 Å for H, and at least 2.4 Å for metals) and no surface tensions. The values in a vacuum are on the same structures. There most ions with two or more negative charges don't bind their last electrons, which only the basis holds in. Open shells are unrestricted. Several fillings of the centre's open shell were tried where its levels lie close.", "water": "With outer waters, a water molecule's chemical potential is the step from (H₂O)₁₂ to (H₂O)₁₃, by the means of about 16 searches of each. Without them, it's that of one molecule in the continuum, at 55.34 mol/L.", "protons": "With outer waters, the proton's chemical potential is calculated, as the step from (H₂O)₁₂ to H⁺(H₂O)₁₂. Without them it isn't calculated: its hydration free energy is −1112.5 kJ/mol, which Tissandier and colleagues derived from measurements (as given by Kelly, Cramer and Truhlar, J. Phys. Chem. B 111, 408).", "electrons": "The electron is at the standard hydrogen electrode, with H₂ gas at 1 bar calculated in the same method.", "properties": "Charges, spins and Wiberg's bond orders are of ωB97M-V's orbitals in SMD, in intrinsic atomic orbitals that are built on the free atoms' Hartree–Fock orbitals. The frontier levels are that calculation's too, where the lowest empty one is often a diffuse state, and the dipole is about the centre of mass.", "tests": "Of 464 species that were searched again with twice the starts, 13 came out over 14 kJ/mol lower with outer waters, which is 2.5 powers of ten in a constant, and 13 as much higher. The largest fall was 25 kJ/mol. Of 925 searches of outer waters on ions that had several, 1 ended over 25 kJ/mol above their middle one, or the lower of two. Such a stray is left out, but wouldn't be noticed in a complex with a ligand, which nearly always has only one. In 189 reactions with no outer waters, ωB97M-V/def2-QZVPPD was 2.9 kJ/mol from the main method on average (4.2% of their free energies' mean size). In 189 reactions with no outer waters, ωB97M-V by Psi4 was 0.9 kJ/mol from the main method on average (1.3% of their free energies' mean size).", "runs": "The runs below include those on rival forms, whose warnings needn't apply to the forms that are used."}, "no_value_with_outer_waters": "No cluster of [Cu(HO₂)(H₂O)₅]²⁺ lasted in DFT: in 5 attempts, a ligand came off the centre.", "results": [{"model": "with no outer waters", "equation": "[Cu(HO₂)(H₂O)₅]²⁺ + e⁻ ⇌ [Cu(HO₂)(H₂O)₄]⁺ + H₂O", "known_error": "Against 76 potentials that were measured, or follow from measured constants, ωB97M-V's values with no outer waters were 0.47 V off on average (83% of their mean size), with a mean error of +0.43. The other methods' average misses were: PBE0-D3(BJ) 0.36, r²SCAN-D4 0.27, LC-ωPBE-D3(BJ) 0.44, CCSD(T) 0.29 (on 12). Between like-charged cases that differ only in the ion or the ligand, the 104 changes were off by 29% of their measured mean size, and 99% of the 83 of 0.2 V or more had the right sign. Within one oxidation state, the 46 changes were off by 18% of their measured mean size, and 100% of the 35 of 0.2 V or more had the right sign. The check of ωB97M-V, whose marks were 0.3 V, 50% and 85%, was missed. For the 13 with this case's charges, the mean error was +0.54, with a standard deviation of 0.17. Too few have this ion or this ligand to give an error for those.", "standard potential against the hydrogen electrode, in V": {"ωB97M-V": 1.53, "PBE0-D3(BJ)": 1.35, "r²SCAN-D4": 1.52, "LC-ωPBE-D3(BJ)": 1.36}, "agreement": "The 4 methods agree in sign, and span 0.18, or 12% of ωB97M-V's value. They share the structures and the model of the water, whose errors aren't in that spread.", "in_another_continuum": {"ωB97M-V in C-PCM": 1.69}}], "free_energy's_parts_kJ_per_mol, with H₂ as the reductant": {"ωB97M-V energy in a vacuum": 446.2, "ωB97M-V SMD solvation": 561.2, "the protons' cited hydration": -1112.5, "B3LYP-D4 nuclear motion, with spin and symmetry": -42.3, "total with no outer waters": -147.4}, "species": [{"species": "[Cu(HO₂)(H₂O)₅]²⁺", "spin": "triplet", "spins_tried": ["singlet", "triplet"], "ωB97M-V_⟨S²⟩": 2.005, "coordination_number": 6, "shape": "octahedral", "opposite_each_other": ["H₂O and H₂O", "H₂O and H₂O", "H₂O and OH of HO₂"], "bonds_to_the_centre": [{"donor": "OH of HO₂", "B3LYP-D4_lengths_Å": [2.559], "ωB97M-V_bond_orders": [0.04]}, {"donor": "H₂O", "B3LYP-D4_lengths_Å": [2.002, 2.002, 2.016, 2.018, 2.245], "ωB97M-V_bond_orders": [0.19, 0.19, 0.18, 0.18, 0.08]}], "ωB97M-V_charges_e": {"Cu": 1.48, "HO₂": 0.03, "H₂O, on average": 0.1}, "ωB97M-V_spin_on_the_centre": 0.8, "the_ligands'_movable_protons_are_on": {"O, bound to the centre": 1}, "most_positive_proton": {"on": "O", "ωB97M-V_charge_e": 0.449, "B3LYP-D4_bond_length_Å": 0.985}, "ωB97M-V_levels_eV": {"highest filled": -10.791, "lowest empty": -1.262}, "ωB97M-V_dipole_D": 11.02, "ωB97M-V_SMD_solvation_energy_kJ_per_mol": -959.0, "B3LYP-D4_zero_point_energy_kJ_per_mol": 365.5, "symmetry_number": 4, "searched": {"relaxations by the learned potential": 264, "constitutions ranked by DFT": 22, "forms that DFT began to relax": 12}, "B3LYP-D4_harmonic_wavenumbers_cm⁻¹": "28 57 58 67 71 81 89 91 93 110 120 142 150 154 160 171 176 184 237 258 331 384 405 409 443 508 517 524 537 660 678 681 704 1215 1434 1575 1579 1584 1585 1587 3565 3724 3727 3728 3732 3757 3799 3799 3799 3806 3833", "B3LYP-D4_atoms_Å": "Cu 0.000 0.000 0.000; O -2.568 0.866 2.216; O -2.264 0.107 1.190; O 0.657 1.284 1.389; O -0.960 -1.275 -1.209; O 1.969 -0.145 -1.068; O -0.659 1.580 -1.067; O 0.458 -1.501 1.266; H -3.057 -0.432 0.965; H 1.393 0.943 1.927; H 0.955 2.138 1.032; H -0.548 -2.155 -1.260; H -1.046 -0.966 -2.127; H 2.494 0.671 -1.046; H 1.896 -0.369 -2.010; H -1.622 1.577 -1.206; H -0.266 1.635 -1.956; H 1.104 -2.131 0.901; H -0.312 -2.036 1.525"}, {"species": "[Cu(HO₂)(H₂O)₄]⁺", "spin": "doublet", "spins_tried": ["doublet"], "ωB97M-V_⟨S²⟩": 0.752, "coordination_number": 5, "shape": "square pyramidal", "opposite_each_other": ["H₂O and H₂O", "H₂O and O of HO₂"], "bonds_to_the_centre": [{"donor": "O of HO₂", "B3LYP-D4_lengths_Å": [1.911], "ωB97M-V_bond_orders": [0.38]}, {"donor": "H₂O", "B3LYP-D4_lengths_Å": [2.041, 2.054, 2.063, 2.269], "ωB97M-V_bond_orders": [0.15, 0.16, 0.15, 0.08]}], "ωB97M-V_charges_e": {"Cu": 1.39, "HO₂": -0.67, "H₂O, on average": 0.07}, "ωB97M-V_spin_on_the_centre": 0.7, "the_ligands'_movable_protons_are_on": {"O": 1}, "most_positive_proton": {"on": "O", "ωB97M-V_charge_e": 0.441, "B3LYP-D4_bond_length_Å": 0.972}, "ωB97M-V_levels_eV": {"highest filled": -9.658, "lowest empty": -0.655}, "ωB97M-V_dipole_D": 11.5, "ωB97M-V_SMD_solvation_energy_kJ_per_mol": -367.0, "B3LYP-D4_zero_point_energy_kJ_per_mol": 302.2, "symmetry_number": 1, "searched": {"relaxations by the learned potential": 396, "constitutions ranked by DFT": 42, "forms that DFT began to relax": 8}, "other_forms": [{"form": "[Cu(HO₂)(H₂O)₅]⁺", "spin": "doublet", "shape": "octahedral", "donors": {"O of HO₂": 1, "H₂O": 5}, "the_ligands'_movable_protons_are_on": {"O": 1}, "free_energy_above_it_with_no_outer_waters_kJ_per_mol": {"ωB97M-V": 5.6, "PBE0-D3(BJ)": 9.0, "r²SCAN-D4": 6.0, "LC-ωPBE-D3(BJ)": 11.8}}, {"form": "[Cu(HO₂)(H₂O)₃]⁺", "spin": "doublet", "shape": "square planar", "donors": {"O of HO₂": 1, "H₂O": 3}, "the_ligands'_movable_protons_are_on": {"O": 1}, "free_energy_above_it_with_no_outer_waters_kJ_per_mol": {"ωB97M-V": 7.5, "PBE0-D3(BJ)": 4.7, "r²SCAN-D4": 7.7, "LC-ωPBE-D3(BJ)": 2.9}}], "B3LYP-D4_harmonic_wavenumbers_cm⁻¹": "42 63 71 87 89 105 121 147 152 163 190 208 249 291 309 341 352 366 416 425 464 474 485 594 617 662 753 917 1320 1567 1576 1580 1591 3529 3710 3741 3744 3760 3789 3813 3815 3836", "B3LYP-D4_atoms_Å": "Cu 0.000 0.000 0.000; O -0.545 0.596 -1.733; O -1.966 0.786 -1.828; O -0.473 -2.204 -0.254; O -1.756 0.667 0.830; O 0.751 -0.314 1.871; O 1.941 0.019 -0.700; H -0.964 -2.377 -1.073; H 1.464 -0.973 1.919; H 1.999 0.005 -1.671; H -2.284 -0.049 -2.217; H -2.301 0.783 0.020; H -2.220 0.014 1.381; H 0.092 -0.601 2.525; H 2.482 -0.729 -0.398; H -1.035 -2.564 0.452", "forms_compared_with_outer_waters": {"about": "Each is from its own search, and as DFT left it. Their free energies are by ωB97M-V and the learned potential's vibrations, and are unsure by about 10 kJ/mol. ", "forms": [{"form": "[Cu(HO₂)(H₂O)₄]⁺", "spin": "doublet", "shape": "square pyramidal", "donors": {"O of HO₂": 1, "H₂O": 4}, "the_ligands'_movable_protons_are_on": {"O": 1}, "free_energy_kJ_per_mol": 0}, {"form": "[Cu(HO₂)(H₂O)₅]⁺", "spin": "doublet", "shape": "octahedral", "donors": {"O of HO₂": 1, "H₂O": 5}, "the_ligands'_movable_protons_are_on": {"O": 1}, "free_energy_kJ_per_mol": 7}]}, "its_clusters_with_outer_waters": [{"hydrogen_bonds_given_to_the_outer_waters": 8, "hydrogen_bonds_taken_from_them": 3, "ωB97M-V_charge_on_them_e": 0.37, "B3LYP-D4_bonds_to_the_centre_Å": {"O of HO₂": [1.952], "H₂O": [2.005, 2.021, 2.033, 2.356]}, "ωB97M-V_chemical_potential_less_that_with_no_outer_waters_kJ_per_mol": -28.5}], "the_first_cluster's_B3LYP-D4_atoms_Å": "Cu 0.000 0.000 0.000; O -0.691 0.747 -1.666; O -2.084 1.115 -1.612; O -0.602 -2.259 -0.293; O -1.696 0.593 0.952; O 0.820 -0.589 1.751; O 1.844 0.053 -0.786; H -0.769 -2.556 -1.216; H 1.214 -1.489 1.599; H 1.957 0.072 -1.776; H -2.562 0.252 -1.790; H -2.180 0.980 0.185; H -2.202 -0.223 1.199; H 0.144 -0.735 2.467; H 2.498 -0.620 -0.473; H 0.185 -2.742 0.045; O 4.256 -1.859 -2.978; H 4.028 -2.672 -3.453; H 3.571 -1.197 -3.245; O -0.275 -0.530 -3.951; H -0.480 -0.017 -3.114; H -0.756 -0.084 -4.664; O 1.687 -3.033 0.989; H 2.514 -2.782 0.518; H 1.908 -3.773 1.600; O 2.539 2.724 -3.834; H 3.353 3.109 -3.477; H 1.835 2.940 -3.170; O 3.761 -1.851 -0.322; H 4.015 -1.934 -1.280; H 4.567 -1.599 0.153; O 2.341 0.033 -3.428; H 2.490 0.987 -3.648; H 1.456 -0.193 -3.798; O -3.395 -1.206 -1.912; H -3.552 -1.493 -0.999; H -2.751 -1.860 -2.273; O 2.305 -5.101 2.707; H 1.776 -5.899 2.548; H 2.142 -4.883 3.638; O -1.339 -2.761 -2.878; H -1.357 -3.567 -3.415; H -0.920 -2.052 -3.430; O 0.490 3.138 -2.081; H 0.069 2.254 -1.902; H 0.775 3.459 -1.213; O -2.597 -1.905 1.485; H -3.453 -2.324 1.309; H -1.963 -2.225 0.794; O -1.052 -1.140 3.631; H -0.757 -1.858 4.212; H -1.702 -1.551 3.017"}], "notes_on_the_results": {"doubts": ["[Cu(HO₂)(H₂O)₅]²⁺: Its HO₂ has a spin population of 1.0 in ωB97M-V, and so is largely a radical. The centre's oxidation state is only formal."]}, "run_times": ["a search by a learned potential (OrbMol-v2, with a cheap continuum), with single points and forces by B3LYP-D4 in C-PCM water in PySCF, 4 runs (19 atoms): 205 to 388 s each on 8 vCPUs (AMD EPYC, Intel Xeon).", "relaxation of the likeliest forms by B3LYP-D4 in C-PCM water, in PySCF, 5 runs (16 to 19 atoms): 119 to 737 s each on 8 vCPUs (AMD EPYC, Intel Xeon).", "a search by a learned potential (OrbMol-v2, with a cheap continuum), with single points by B3LYP-D4 in C-PCM water in PySCF, 2 runs (3 to 19 atoms): 18 to 400 s each on 8 vCPUs (AMD EPYC).", "relaxation of the likeliest forms by B3LYP-D4 in C-PCM water, in PySCF (3 atoms): 17 s on 4 vCPUs (AMD EPYC).", "vibrations by B3LYP-D4 in C-PCM water, in PySCF, 2 runs (2 to 3 atoms): 5 to 7 s each on 4 vCPUs (AMD EPYC).", "def2-TZVPD single points in PySCF, in four functionals in SMD water, and in ωB97M-V also in C-PCM and a vacuum, 15 runs (2 to 19 atoms): 5 to 819 s each on 4 vCPUs (AMD EPYC, Intel Xeon).", "vibrations by B3LYP-D4 in C-PCM water, in PySCF, 4 runs (13 to 19 atoms): 163 to 416 s each on 16 vCPUs (AMD EPYC, Intel Xeon).", "a search of outer waters by a learned potential (OrbMol-v2, with a cheap continuum), 3 runs (52 to 55 atoms): 694 to 924 s each on 32 vCPUs (AMD EPYC, Intel Xeon).", "relaxation with outer waters by B3LYP-D4 in C-PCM water, in PySCF, 3 runs (52 to 55 atoms): 893 to 1,460 s each on 16 vCPUs (AMD EPYC, Intel Xeon).", "def2-TZVPD single points in PySCF, in three functionals in SMD water, 2 runs (52 to 55 atoms): 1,566 to 1,718 s each on 16 vCPUs (AMD EPYC, Intel Xeon).", "vibrations with outer waters by B3LYP-D4 in C-PCM water, in PySCF, 3 runs (52 atoms): 1,205 to 1,680 s each on 32 vCPUs (AMD EPYC).", "relaxation by B3LYP-D4 in C-PCM water, in PySCF (2 atoms): 17 s on 4 vCPUs (AMD EPYC)."]}